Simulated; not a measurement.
{"formula": "Sc4AuInC2", "space_group": "P-6m2", "property": "Bader charges", "method": {"name": "r²SCAN, with Bader's analysis of the density", "program": "our DFT code", "known_error": "In our tests on over 100 crystals, our DFT code's and VASP's mean charges of an element differed by 0.01 e in the median, and by about 0.3 e at most, in perchlorates, where our DFT code's match a calculation with all the electrons."}, "notes": ["A Bader charge is not an oxidation state: in a salt it's usually smaller, and in an alloy it also counts how the atoms share the space.", "Our own script averages the atoms' charges, and gives any maximum of the density on a bond between two like atoms of a non-metal or metalloid to those atoms.", "Electrons between the atoms, as in an electride, count as an atom's unless the density has a maximum there.", "The values leave out spin–orbit coupling."], "caution": "The crystal's structure or ground state is in some doubt; see the notes after the results.", "values": {"mean_charges_e": {"Sc": 1.66, "Au": -1.12, "In": -1.08, "C": -2.22}, "mean_basin_volumes_Å3": {"Sc": 10.8, "Au": 28.1, "In": 33.9, "C": 18.0}}, "structure": {"cell": {"a": 3.375, "c": 14.304}, "sites": [["Sc", "2g", 0, 0, 0.3213], ["Sc", "2h", "1/3", "2/3", 0.1517], ["Au", "1a", 0, 0, 0], ["In", "1d", "1/3", "2/3", 0.5], ["C", "2i", "2/3", "1/3", 0.2346]], "relaxed_in": "r²SCAN", "starting_structure": "a calculated one from the Open Quantum Materials Database"}, "ground_state": {"method": "r²SCAN", "program": "our DFT code", "energy_above_hull_meV_per_atom": 61, "magnetic_order": "ferromagnetic", "kind_of_order_is_decided_in_this_method": false}, "notes_on_the_results": {"notes": ["The remaining notes are on the crystal's structure and ground state.", "The magnetic order is undecided, since a rougher run with opposed spins, which are slight within the atomic spheres, ended near or below parallel spins and wasn't followed up. DFT often gives a metal weak moments that the real one lacks, so this one's may not be real."]}, "run_times": {"this_property": ["Our DFT code, r²SCAN single point with Bader charges (8 atoms, 900 k-points, spin-polarised): 97 s on 4 vCPUs (AMD EPYC)."]}}